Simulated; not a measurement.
{"formula": "CsTl2CuBr5", "space_group": "I422", "property": "relaxed structure and formation energy", "method": {"name": "r²SCAN+U+rVV10 (U = 3 eV on Cu)", "program": "our DFT code", "known_error": "On oxides, oxysalts and halides of mono- and divalent Cu in our tests, each left out of the fit of its elements' energies, it missed measured formation enthalpies by 0.02 eV per atom on average. Its competing phases and elements may have used any of our builds. Put on one zero, their energies agreed within 0.13 meV per atom in nine of ten, but about one magnetic run in fifty ended in another state."}, "notes": ["A learned potential took the relaxation's first steps, and DFT finished it. No distortion of lower symmetry was looked for, except any that an order of spins or orbitals brings, so the crystal may be unstable against one.", "The values with spin–orbit coupling rest on a further run, with no atom moved and the spins started along c. All the others leave it out. In our tests on six compounds, our DFT code and VASP differed by 0.01 eV per atom on average in the coupling's effect on the formation energy.", "The hull is built from a list of measured and predicted phases of these elements, in the same method. Most of those were relaxed by a learned potential and then loosely by DFT, which in a few left the potential's cell as it was.", "The energies of the metals with a U, and of O₂, F₂ and Cl₂, each have a shift that is fitted to measured formation enthalpies.", "A label such as Cs1 counts that element's sites, in the structure's order.", "The formation energy is relative to bcc Cs, hcp Tl, Cu's fitted energy and solid Br₂.", "Our list of phases has no other structure of this formula, so none was compared.", "Its gap is called direct or indirect in the zone of the magnetic cell, which is twice as large as the crystal's primitive cell and folds its bands.", "In our tests on five chlorides and bromides, the gap in r²SCAN with a U was up to 1.5 eV too narrow.", "r²SCAN+U+rVV10 can choose the wrong magnetic order, or give one to a crystal that really has none.", "Where Cu is beyond divalent, the gap and the moments can be false: r²SCAN with a U gave both to LaCuO₃, whose films are paramagnetic metals (Wang et al., arXiv:2504.07369, 2025).", "With a U, an order of the d orbitals can distort a crystal far more than it really does."], "caution": "Some of these results are doubtful; see the notes after them.", "values": {"formation_energy_eV_per_atom": -1.036, "energy_above_hull_meV_per_atom": 22, "band_gap_eV": 0.11, "gap_is_direct": true, "least_direct_gap_eV": 0.11, "density_g_per_cm3": 5.79, "volume_Å3_per_atom": 32.04, "magnetic_order": "antiferromagnetic", "kind_of_order_is_decided_in_this_method": true, "net_moment_μB_per_formula_unit": 0.0, "formation_energy_with_spin_orbit_eV_per_atom": -0.997, "band_gap_with_spin_orbit_eV": 0.11, "dimensions_of_bonding": 3, "is_polar": false, "nearest_neighbours_Å": {"Cu–Br": 2.39, "Tl–Br": 3.24, "Cs–Br": 3.61}, "neighbours": {"Cs1": "10 Br (8 at 3.61 and 2 at 3.84 Å)", "Cs2": "10 Br (2 at 3.62 and 8 at 3.82 Å)", "Tl": "8 Br at 3.24 to 3.54 Å", "Cu": "4 Br at 2.39 Å [CuBr₄ tetrahedron, angles 98 to 120°]", "Br1": "4 Tl at 3.30 Å and 2 Cs at 3.62 and 3.84 Å", "Br2": "1 Cu at 2.39 Å, 3 Tl (1 at 3.24, 1 at 3.39 and 1 at 3.54 Å) and 2 Cs at 3.61 and 3.82 Å"}, "lowest_mixture_of_other_formulas": [{"formula": "Tl2CuBr3", "space_group": "Pnnm", "share_of_atoms": 0.5, "formation_energy_eV_per_atom": -0.819, "structure_is_by_analogy": true}, {"formula": "Cs11Tl6Br29", "space_group": "C2", "share_of_atoms": 0.319, "formation_energy_eV_per_atom": -1.36, "structure_is_by_analogy": true}, {"formula": "Cs3Tl2Br9", "space_group": "R-3c", "share_of_atoms": 0.097, "formation_energy_eV_per_atom": -1.289, "structure_is_by_analogy": true}, {"formula": "CsCu2Br3", "space_group": "Cmcm", "share_of_atoms": 0.083, "formation_energy_eV_per_atom": -1.062, "structure_is_from": "the Materials Project"}], "energy_above_that_mixture_meV_per_atom": 22}, "structure": {"cell": {"a": 8.79, "c": 14.93}, "sites": [["Cs", "2a", 0, 0, 0], ["Cs", "2b", 0, 0, 0.5], ["Tl", "8j", 0.162, 0.662, 0.25], ["Cu", "4c", 0, 0.5, 0], ["Br", "4e", 0, 0, 0.2575], ["Br", "16k", 0.135, 0.3448, 0.1047]], "relaxed_in": "r²SCAN+U+rVV10 (U = 3 eV on Cu)", "before_relaxation": {"source": "a calculated one from the Alexandria database", "space_group": "I4/mcm", "cell": {"a": 9.085, "c": 15.244}, "sites": [["Cs", "4a", 0, 0, 0.25], ["Tl", "8h", 0.169, 0.669, 0], ["Cu", "4b", 0, 0.5, 0.25], ["Br", "4c", 0, 0, 0], ["Br", "16l", 0.141, 0.641, 0.355]]}}, "notes_on_the_results": {"notes": ["The crystal's relaxation began in space group I4/mcm with 18 atoms in the primitive cell, and didn't keep that symmetry.", "Through its 8 Br, Tl shares faces with 5 Tl, edges with 2 Cu, and corners with 2 Tl and 2 Cu. Through its 4 Br, Cu shares edges with 4 Tl, and corners with 4 Tl. That count leaves out Cs.", "Occupations of the d shells' natural orbitals, out of 1 for each spin, with U = 3 eV on Cu: Cu, majority 1.00 × 3, 0.99 × 2 and minority 1.00 × 2, 0.99 × 2, 0.62.", "The electrons with a U may settle in several states, and this is the lowest that a search found in this cell. The orbitals with a U have less symmetry than the starting structure, and the atoms were free to follow.", "Spin–orbit coupling changes the gap by at most a third, and on average narrows the direct gaps by under a third of the least one, so the bands are taken not to be inverted by it. Its band edges weren't searched for again with spin–orbit coupling, so its gap with that may be too wide."]}, "run_times": {"relaxation_and_ground_state": ["The learned potential PET-MAD, first guess at the structure, which DFT may not use (18 atoms): 13 s on 4 vCPUs (Intel Xeon).", "Our DFT code, r²SCAN+U+rVV10 single point (18 atoms, 16 k-points, spin-polarised): 83 s on 4 vCPUs (Intel Xeon).", "Our DFT code, r²SCAN+U+rVV10 search for the lowest filling of the orbitals, 3 runs (spin-polarised, light settings): from 2.4 min (36 atoms, 4 k-points) to 6.7 min (18 atoms, 9 k-points) on 4 vCPUs (Intel Xeon), summing to 12 min.", "Our DFT code, r²SCAN+U+rVV10 single point, 7 runs (18 atoms): from 20 s (32 k-points, light settings) to 38 s (32 k-points, spin-polarised, light settings) on 4 vCPUs (Intel Xeon), summing to 3.5 min.", "Our DFT code, r²SCAN+U+rVV10 single point, 11 runs (spin-polarised): from 9 s (18 atoms, 4×4×4 k-mesh, light settings) to 49 s (36 atoms, 32 k-points, light settings) on 16 vCPUs, summing to 4.4 min.", "Our DFT code, r²SCAN+U+rVV10 relaxation, 7 runs (spin-polarised): from 19 s (18 atoms, 75 k-points, 2 steps) to 2.7 min (36 atoms, 108 k-points, 5 steps) on 16 vCPUs (Intel Xeon), summing to 7.9 min.", "Our DFT code, r²SCAN+U+rVV10 single point with band energies, 3 runs (36 atoms, spin-polarised): from 52 s (16 k-points, bands at 10 k-points) to 2.6 min (108 k-points, bands at 42 k-points) on 16 vCPUs (Intel Xeon), summing to 5.2 min.", "Our DFT code, r²SCAN+U+rVV10+SOC single point with band energies (36 atoms, 16 k-points, bands at 10 k-points): 1.7 min on 16 vCPUs (Intel Xeon).", "Together these used 6.3 vCPU-hours."]}}